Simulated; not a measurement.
{"formula": "LaNbO4", "space_group": "I4_1/a", "property": "point defect", "of": {"defect": "interstitial La"}, "method": {"name": "HSE06 supercell at one k-point, with the atoms held where r²SCAN left them after a search in PBEsol, and corrected for its size", "program": "VASP 6.6.1, with our DFT code for the band gap and the permittivities, and pydefect 0.10.1 for the correction", "known_error": "This sort of defect wasn't checked systematically, but donors' levels deeper than 0.1 eV were 0.3 eV from measured ones on average, and anion vacancies' 0.5 eV."}, "notes": ["Charges from +3 to −3 were calculated, in a supercell of 60 atoms whose images lie 10.3 Å apart. There, at one mean-value k-point, away from Γ, VASP relaxed 20 defect structures with PBEsol, and then, with r²SCAN, the best at each charge that the defect held. A relaxation stops, often at its first step in the second functional, once it is predicted to gain under 4 meV more in the first or 8 meV in the second, and that gain is counted. One that runs out of steps may have up to 50 meV left. The size correction (after Kumagai and Oba) uses a static permittivity of 13.6 to 18.4 by axis.", "Each charge's spin was chosen in PBEsol, at a k-point that splits degenerate levels, so a higher one may be the true one. Only its likeliest places were calculated, so a lower one may have been missed. Only the nearest neighbours are listed, so longer bonds may be left out.", "The remaining notes are on the crystal's structure and ground state.", "In a wide-gap oxide of Ti, V, Nb, Ta, Mo or W, the gap in r²SCAN is typically 0 to 15% below the measured edge of absorption, by our tests."], "caution": "Some of these results are doubtful; see the notes after them.", "values": {"host_band_gap_eV": 5.78, "stable_charges": [3, 2, 1, 0, -1, -2, -3], "transition_levels": [{"charges": "+3/+2", "above_valence_band_eV": 3.47, "below_conduction_band_eV": 2.31}, {"charges": "+2/+1", "above_valence_band_eV": 3.79, "below_conduction_band_eV": 1.98}, {"charges": "+1/0", "above_valence_band_eV": 4.45, "below_conduction_band_eV": 1.33}, {"charges": "0/-1", "above_valence_band_eV": 4.73, "below_conduction_band_eV": 1.05}, {"charges": "-1/-2", "above_valence_band_eV": 4.93, "below_conduction_band_eV": 0.84}, {"charges": "-2/-3", "above_valence_band_eV": 5.54, "below_conduction_band_eV": 0.24}]}, "structure": {"origin_choice": 2, "cell": {"a": 5.406, "c": 11.625}, "sites": [["La", "4a", 0, 0.25, 0.125], ["Nb", "4b", 0, 0.25, 0.625], ["O", "16f", 0.1609, 0.0067, 0.7109]], "relaxed_in": "r²SCAN", "starting_structure": "a calculated one from the Materials Project"}, "ground_state": {"method": "r²SCAN", "program": "our DFT code", "energy_above_hull_meV_per_atom": 0, "magnetic_order": "none"}, "notes_on_the_results": {"notes": ["VASP then ran HSE06 on seven of the defect's structures and on the perfect cell, with the atoms held. Those are the states that were stable in r²SCAN or might become so, and the hybrid hasn't tested any other charge. The valence-band top is the perfect cell's highest level, moved by r²SCAN's step from its k-point to the true top, and the gap of 5.8 eV is HSE06's by our DFT code.", "As the Fermi level rises through the gap, the defect's charge goes from +3 to +2, then +1, then 0, then −1, then −2, then −3. (+3/+2) lies 3.47 eV above the valence-band top and 2.31 eV below the conduction-band bottom. (+2/+1) lies 3.79 eV above the valence-band top and 1.98 eV below the conduction-band bottom. (+1/0) lies 4.45 eV above the valence-band top and 1.33 eV below the conduction-band bottom. (0/−1) lies 4.73 eV above the valence-band top and 1.05 eV below the conduction-band bottom. (−1/−2) lies 4.93 eV above the valence-band top and 0.84 eV below the conduction-band bottom. (−2/−3) lies 5.54 eV above the valence-band top and 0.24 eV below the conduction-band bottom.", "Counting from the valence-band top, the study from r²SCAN's energies, in the same gap, has (+3/+2) at 3.50 eV; (+2/+1) at 3.79 eV; (+1/0) at 4.37 eV; (0/−1) at 4.62 eV; (−1/−2) at 4.82 eV; (−2/−3) at 5.33 eV.", "At a charge of +3, it has 6 O at 2.29 to 2.35 Å. At a charge of +2, with one unpaired electron and 82% of the atoms' spin on one Nb, it has 6 O at 2.29 to 2.38 Å. At a charge of +1, with two unpaired electrons and 82% of the atoms' spin on two Nb, it has 6 O at 2.30 to 2.45 Å. At a charge of 0, with one unpaired electron and 78% of the atoms' spin on one Nb, it has 6 O at 2.31 to 2.49 Å. At a charge of −1, it has 6 O at 2.31 to 2.55 Å.", "Where La has a partly filled d or f shell, its levels are less sure, since its structures and spins are r²SCAN's, and a hybrid too can misplace such a shell. That near the conduction-band bottom, and at so high a charge, (−2/−3) may not lie in the gap at all, given the error of the correction for the cell's size.", "The charge −1 is stable by only 0.10 eV, which is within this method's error, so it may not be stable at all. In the study in r²SCAN, the last electron at a charge of −3 is bound hardly more deeply, if at all, than one that traps itself in the perfect crystal, which gains 0.74 eV with its self-interaction avoided. So it may belong or pass to the host, and that charge may not be stable. In such a compound of Nb, HSE06's gap may be too wide as well as too narrow, and the levels' depths err with it."]}, "run_times": {"this_property": ["Our DFT code, r²SCAN single point (12 atoms, 75 k-points): 7 s on 4 vCPUs (AMD EPYC).", "Our DFT code, HSE06 single point with band energies (12 atoms, 32 k-points, bands at 4 k-points): 38 s on 16 vCPUs (AMD EPYC).", "Our DFT code, r²SCAN single point with band energies (12 atoms, 128 k-points, bands at 4 k-points): 9 s on 4 vCPUs (AMD EPYC).", "Our DFT code, r²SCAN DFPT Γ-point phonons, permittivity and Born charges with their ground state (12 atoms, 75 k-points, further k-points of its own for the field's response): 29 s on 16 vCPUs (AMD EPYC).", "pydefect, finite-size charge corrections, 29 runs: 2 to 3 s each on 4 vCPUs (AMD EPYC), summing to 70 s.", "Its runs, timed or not, include those on the perfect crystal, and the semilocal search for the defect's structures."]}}